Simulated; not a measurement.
{"formula": "Ta8CN7", "space_group": "Fm-3m", "property": "surface energy and work function", "of": {"face": "(1 1 1)", "terminations": ["4 Ta, with CN3 at 1.24 Å beneath it as cut", "4 N, with 4 Ta at 1.30 Å beneath it as cut"]}, "method": {"name": "r²SCAN on a slab", "program": "dft", "known_error": "In our r²SCAN tests, work functions were 0.2 eV too low on average and up to 0.7 (37 faces of 16 crystals), and five elements' mean surface energies within 21% of measurement; compounds' are untested."}, "notes": ["The surface stress is rough: in our test on one face of a metal, it went from 0.8 to 1.9 N/m with the mesh and the thickness.", "The cut breaks 35.6 Ta–N (2.20 to 2.27 Å) and 35.6 Ta–Ta (3.12 to 3.21 Å) bonds per nm², for the two new faces together.", "The slab's two sides differ, so its energy and stress are their means, and any pair of numbers is in the order of the terminations.", "The slab is bare and stoichiometric. A learned potential (PET-OMat) chose its cut and starting positions, from which r²SCAN relaxed it, with its middle held. A reconstruction may have been missed, and no other thickness was tried.", "The values leave out spin–orbit coupling."], "caution": "Some of these results are doubtful; see the notes after them.", "structure": {"cell": {"a": 8.817}, "sites": [["Ta", "8c", 0.25, 0.25, 0.25], ["Ta", "24e", 0.2426, 0, 0], ["C", "4a", 0, 0, 0], ["N", "4b", 0.5, 0.5, 0.5], ["N", "24d", 0, 0.25, 0.25]], "relaxed_in": "r²SCAN", "starting_structure": "an ordered model of a disordered alloy, made by putting other elements into a structure from the Materials Project or the Crystallography Open Database and relaxing it with the learned potential PET-OMat", "slab": {"atoms": 48, "thickness_A": 15.3, "surface_cell": {"a": 6.23, "b": 6.23, "gamma": 120.0}}}, "values": {"mean_surface_energy_J_per_m2": null, "work_function_eV": [5.03, 5.47], "mean_tensile_surface_stress_averaged_over_directions_N_per_m": 0.1, "outer_atoms_move_out_from_slab_middle_A": [{"Ta": -0.05}, {"N": {"least": -0.35, "greatest": -0.21}}]}, "ground_state": {"method": "r²SCAN", "program": "dft", "energy_above_hull_meV_per_atom": 325, "magnetic_order": "none"}, "notes_on_the_results": {"notes": ["Relaxed in a learned potential, the crystal would itself distort in this face's cell. That may have lowered the surface energy by up to 0.34 J/m², so it isn't given as a value. The slab's free planes may have distorted too, so its other values are less sure.", "Another cut of this face, which the learned potential puts about as low or lower, wasn't calculated to the end or failed a check."]}, "run_times": {"this_property": ["The learned potential PET-OMat, first guess at the structure, which DFT may not use (16 atoms): 13 s on 4 vCPUs (AMD EPYC).", "The learned potential PET-OMat, screening and relaxations of candidate slabs, 3 runs (at most 112 atoms): from 60 s (1 face) to 3.6 min (8 faces) on 16 vCPUs (AMD EPYC), summing to 6.0 min.", "r²SCAN relaxation in a fixed cell, 5 runs (cell with vacuum): from 38 s (48 atoms, 36 k-points, 8 steps) to 4.0 min (64 atoms, 24 k-points, 11 steps) on 16 vCPUs (AMD EPYC), summing to 8.7 min.", "r²SCAN single point, 7 runs: from 25 s (48 atoms, 81 k-points, cell with vacuum) to 2.9 min (64 atoms, 54 k-points, cell with vacuum) on 16 vCPUs (AMD EPYC), summing to 7.8 min.", "r²SCAN single point, 2 runs (16 atoms): 57 s (1,053 k-points) and 75 s (1,215 k-points) on 4 vCPUs (AMD EPYC).", "Together these used 6.2 vCPU-hours.", "These runs were for 5 cuts of its faces together."]}}